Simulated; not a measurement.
{"formula": "Ti4Ta2Ge5", "space_group": "Ibam", "property": "plasma frequency and Fermi velocity", "method": {"name": "r²SCAN", "program": "The DFT code and BoltzTraP2 26.3.1", "known_error": "In our tests on 28 metals, its plasma frequencies missed the measured ones by 13% in the median and were mostly too high, most of all in the magnets Fe and FeSn, at 1.7 and 2.6 times the measured."}, "notes": ["BoltzTraP2 interpolated the bands from 1874 irreducible k-points. The sums over the Fermi surface are at 300 K, without spin–orbit coupling. The plasma frequency is Drude's, unscreened. All electrons are taken to have one mean free path λ, which isn't calculated. Correlations that make electrons heavier are left out."], "values": {"plasma_frequency_eV": 1.57, "rms_fermi_velocity_1e5_m_per_s": 1.85, "resistivity_times_mean_free_path_1e-16_ohm_m2": 41.3, "lowest_plasma_frequency_eV": 1.25, "highest_plasma_frequency_eV": 1.72, "resistivity_times_mean_free_path_along_best_axis_1e-16_ohm_m2": 35.6, "resistivity_times_mean_free_path_along_worst_axis_1e-16_ohm_m2": 57.1}, "structure": {"cell": {"a": 7.945, "b": 16.988, "c": 5.298}, "sites": [["Ti", "8j", 0.1129, 0.143, 0], ["Ti", "8j", 0.2432, 0.4354, 0], ["Ta", "8g", 0, 0.31, 0.25], ["Ge", "4a", 0, 0, 0.25], ["Ge", "8j", 0.0993, 0.5647, 0], ["Ge", "8j", 0.1997, 0.7893, 0]], "relaxed_in": "r²SCAN", "starting_structure": "a calculated one from the Alexandria database"}, "ground_state": {"method": "r²SCAN", "program": "dft", "energy_above_hull_meV_per_atom": 46, "magnetic_order": "none"}, "notes_on_the_results": {"notes": ["The plasma frequency is 1.72 eV along c, 1.70 along a and 1.25 along b, with a root mean square of 1.57. On their own k-mesh, these sums have 0.45 states per eV and atom at the Fermi level.", "The resistivity times λ is 35.6 × 10⁻¹⁶ Ω m² along c, 37.1 along a and 57.1 along b, with a harmonic mean of 41.3."]}, "run_times": {"this_property": ["r²SCAN single point with band energies, 10 runs (22 atoms, 135 k-points): from 23 s (bands at 112 k-points) to 2.0 min (bands at 320 k-points) on 16 vCPUs, summing to 12 min.", "BoltzTraP2, band interpolation and Boltzmann transport, 5 runs (22 atoms): from 3 s (9 bands, 48 irreducible k-points) to 22 s (11 bands, 1,874 irreducible k-points) on 4 vCPUs (AMD EPYC), summing to 37 s.", "Together these used 3.3 vCPU-hours."]}}